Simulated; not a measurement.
{"film": "amorphous SrTiO₃", "gas": "NH₃", "bond": "Ti–O", "reaction": "Ti–O + NH₃ → Ti–NH₂ + H–O", "method": "Plane-wave PAW DFT in VASP 6.6.1, at Γ, in fixed periodic cells with one molecule and no spin. The learned potential PET-MAD, with D3(BJ), proposed paths from each bond's roomiest sides, chose the bonds that DFT repeats, and chose the optimiser's steps. r²SCAN+rVV10 converged every minimum and saddle on its own forces at 400 eV, and relaxed down both sides of each saddle. Vibrations, and the energies that an outcome or a doubt quotes, are also at those settings. The other energies are single points at those structures, at 600 eV and with harder PAW datasets for most non-metals, in r²SCAN+rVV10, r²SCAN, rev-vdW-DF2 and PBE0-D3(BJ), of which the last three may prefer other structures. The top and the products were also tried as a triplet and with opposed spins, in r²SCAN+rVV10.", "cells": "The film is modelled by 6 periodic cells, with no surface, which were chosen from 8 for a low energy and a wide gap. First the learned potential PET-MAD-S 1.6 quenched them from the melt at a median of about 60 K/ps, with springs to keep hot anions from pairing. r²SCAN, in an earlier build of our DFT code, then aged each by keeping whichever of over 100 local disturbances lowered it, and r²SCAN+rVV10 relaxed it to zero stress. This record uses 3 of them, with their atoms relaxed again in VASP.", "atoms_in_a_cell": {"O": 63, "Sr": 21, "Ti": 21}, "check_against_measurements": "These reactions missed our check against the literature, which is thin, and covers only H₂O and H₂ at Si–O, Ge–O, Si–Si and Si–N. With zero-point energies, r²SCAN+rVV10's lowest energies of reaction were 0.5 to 1.6 eV under four measured enthalpies, in silica, a sodium silicate and amorphous silicon, with one sign right. That mean error of 1.1 eV, or 530% of their size, misses both our first mark of 35% and the looser 0.3 eV that replaced it. Looking afterwards, we found each measured value between our lowest and typical ones, so these quickly made cells' most strained bonds are probably weaker than those that such measurements see. Only two of three measured orders were right, as H₂ came out harder to free from silicon than from its nitride. Two barriers met their mark of 25% on average, which says little: H₂'s release from silicon was 36% too high, and SiO₂'s typical barrier for H₂O matched a value that a model only extrapolates from the growth of cracks.", "known_errors": "In 14 such reactions of small molecules, all four functionals put the top too low against CCSD(T), by 0.16 to 0.23 eV on average (12 to 18%). So their agreement doesn't bound the error, and a rate may be 10³ to 10⁴ times too high at 25 °C, though tunnelling would raise the true one. Their energies of reaction were 0.03 to 0.05 eV off (4 to 8%). At 26 bonds in films, none of them a sulphide or selenide, our second DFT code agreed in r²SCAN+rVV10 to about 0.01 eV (1 to 2%). So did a 2×2×2 mesh, but for In₂O₃ and silicon's Si–Si, where it was 0.05 to 0.08 eV higher (3 to 13%). The search can miss the molecule's lowest pose near a bond, which leaves a barrier too low. The rest is by the learned potential. In a cell twice as wide, tops moved by 0.05 eV on average (3%) and products by 0.08 eV (13%), mostly down. The choice of random bonds leaves a typical value unsure by about 0.2 eV (11% of a top, and 27% of an energy of reaction), and a lowest value depends on these cells' few most strained bonds. The search is less sure in a film with a metal. In three of six such cases, twice the effort found a top or products 0.3 to 0.4 eV lower (about half the lowest values' mean size). It moved medians by up to 0.4 eV (45% of their mean size) for H₂O, and by up to 1.9 eV (160%) for HBr in Al₂O₃, so a large molecule's typical values in a dense film mean little.", "definitions": "The molecule H–Y splits across one of the film's bonds M–X, to give M–Y and X–H. Here M is Ti, X is O, and Y is the molecule's N. At a metal, Y usually ends among several cations, of which M is only one and needn't be the nearest, so a film's different bonds can give much the same products. Energies over the free gas include the strain of making room in a cell of fixed volume, which a surface would spare, and which can outweigh the bonds' own energies in a dense film or for a large molecule. The molecule reacts alone, inside the film. A second molecule, a surface, a charge or a radical can lower the barrier greatly. Other reactions, as where H goes to an atom that isn't bonded to M, weren't searched, and may be easier or end lower. These products too may lie lower once they have moved further apart. The top is the path's highest saddle, and the barrier counts from the lowest minimum found before it, which is usually the intact molecule near the bond or bound to M. Its way through the film to that minimum isn't included, and may be the slower step. The potential also proposed other forms of the molecule and of the products near the path's two ends, and the ways between those and the path weren't followed. The energy of reaction is that of the products' lowest form found. Where the film relaxed lower once the gas was taken away, energies count from that. Rates are for one bond, by harmonic transition-state theory, with no tunnelling or back reaction. Only the molecule, M, X and X's own H vibrate, none more softly than 60 cm⁻¹. A prefactor goes with the barrier as given, and so holds the zero-point term. The rate at 1 bar is the rate once there times the chance that a molecule is there, in equilibrium with an ideal gas, and free energies have each gas at 1 bar. The film needn't last at these temperatures.", "search": "The cells have 318 such bonds. The potential searched 24 at random, and 24 more whose tops or products were their cell's lowest in a quicker look at the rest. At the random ones it found a saddle at 23 and products that didn't last at 1. Those counts aren't DFT's.", "summary_eV": {"the lowest top over the free gas": {"r²SCAN+rVV10": 0.12, "r²SCAN": 0.42, "rev-vdW-DF2": 0.31, "PBE0-D3(BJ)": 0.0, "note": "M and X stay bonded."}, "the barrier at the bond with the lowest top": {"r²SCAN+rVV10": 0.17, "r²SCAN": 0.17, "rev-vdW-DF2": 0.18, "PBE0-D3(BJ)": 0.18, "note": "M and X stay bonded."}, "the lowest energy of reaction": {"r²SCAN+rVV10": -0.09, "r²SCAN": 0.22, "rev-vdW-DF2": 0.16, "PBE0-D3(BJ)": -0.23, "note": "M and X stay bonded."}, "a typical top over the free gas": {"r²SCAN+rVV10": 1.85, "r²SCAN": 2.16, "rev-vdW-DF2": 2.04, "PBE0-D3(BJ)": 1.78, "note": "It's over 3 bonds. M and X stay bonded at 3 of them."}, "a typical barrier": {"note": "None is given at a metal, where it would mostly measure dragging a bound molecule from another cation to a crowded bond."}, "a typical energy of reaction": {"r²SCAN+rVV10": 1.2, "r²SCAN": 1.51, "rev-vdW-DF2": 1.44, "PBE0-D3(BJ)": 1.1, "note": "It's over 3 bonds. M and X stay bonded at 3 of them."}}, "methods_agree_on": {"the sign of the lowest energy of reaction": false, "the sign of a typical energy of reaction": true, "the order of the bonds' tops": true, "the order of their energies of reaction": true}, "bonds": [{"cell": 2, "atoms_M_and_X": [89, 44], "chosen_for": "being typical", "outcome": "The path has one saddle. The molecule rests on another atom than M, and the barrier includes its move from there, where it may split more easily. The products' lowest form is 0.39 eV under the path's own end. M and X stay bonded in the products.", "over_the_free_gas_and_the_bare_film_eV": {"before the top": {"r²SCAN": 0.93, "rev-vdW-DF2": 0.84, "PBE0-D3(BJ)": 0.53}, "top": {"r²SCAN+rVV10": 1.7, "r²SCAN": 2.02, "rev-vdW-DF2": 1.87, "PBE0-D3(BJ)": 1.67}, "products": {"r²SCAN+rVV10": 1.02, "r²SCAN": 1.34, "rev-vdW-DF2": 1.22, "PBE0-D3(BJ)": 0.96}}, "barrier_eV": {"r²SCAN": 1.09, "rev-vdW-DF2": 1.02, "PBE0-D3(BJ)": 1.13}, "r²SCAN+rVV10": {"zero-point_energies_to_add_eV": {"before the top": 0.12, "top": -0.02, "products": 0.08}, "top's_imaginary_wavenumber_with_the_rest_of_the_film_held_per_cm": 825, "bare_film": {"M's_neighbours_Å": "O 1.74, O 1.83, O 1.93, O 1.97, O 2.08", "X's_neighbours_Å": "Ti 1.83, Ti 2.05, Sr 2.50, Sr 2.62", "angles_at_X_from_M_degrees": [90, 94, 129], "distances_Å": {"M–X": 1.83}, "Bader_charges": {"M": 2.18, "X": -1.27}, "gap_at_Γ_eV": {"r²SCAN+rVV10": 3.64, "PBE0-D3(BJ)": 5.65}}, "before the top": {"distances_Å": {"M–X": 1.89, "M–Y": 3.2, "Y–H": 1.02, "X–H": 4.07}, "Bader_charges": {"M": 2.22, "X": -1.31, "Y": -1.36, "H": 0.47}, "Y's_neighbours_Å": "H 1.02, H 1.02, H 1.02, Sr 2.57, Sr 3.02", "other_bonds_changed": {"made": {"O–Ti": 1, "Sr–N(Y)": 2}, "parted": {"O–Sr": 1}}, "gap_at_Γ_eV": {"r²SCAN+rVV10": 3.6, "PBE0-D3(BJ)": 5.61}}, "top": {"distances_Å": {"M–X": 2.13, "M–Y": 2.15, "Y–H": 1.28, "X–H": 1.2}, "Bader_charges": {"M": 2.24, "X": -1.3, "Y": -1.43, "H": 0.55}, "other_bonds_changed": {"made": {"O–Sr": 2, "O–Ti": 1, "Sr–N(Y)": 2}, "parted": {"O–Sr": 1, "O(X)–Sr": 1}}, "gap_at_Γ_eV": {"r²SCAN+rVV10": 3.5, "PBE0-D3(BJ)": 5.52}}, "products": {"distances_Å": {"M–X": 2.17, "M–Y": 1.99, "Y–H": 3.59, "X–H": 1.01}, "Bader_charges": {"M": 2.25, "X": -1.38, "Y": -1.42, "H": 0.62}, "Y's_neighbours_Å": "H 1.02, H 1.03, Ti 1.99, Sr 2.45, Sr 2.85", "other_bonds_changed": {"made": {"O–Sr": 1, "O–Ti": 1, "Sr–N(Y)": 2}, "parted": {"O–Sr": 1, "O(X)–Sr": 1}}, "gap_at_Γ_eV": {"r²SCAN+rVV10": 3.37, "PBE0-D3(BJ)": 5.36}}, "atoms_about_M_at_the_top_Å": "Ti(M) 0.00 0.00 0.00; O 0.52 -1.70 -0.24; O 0.04 0.27 1.86; O 1.83 0.54 -0.33; H(H) -2.01 0.42 0.17; O 0.04 0.24 -2.06; O(X) -1.50 1.51 0.19; N(Y) -1.98 -0.83 -0.13; H -1.96 -1.65 0.48; Ti 2.00 -0.98 -1.64; H -2.50 -0.97 -1.00; Ti -1.06 1.82 2.08; Sr -0.85 -2.81 -1.98; O 0.05 3.18 1.86; O -2.67 0.12 -2.71; O -2.96 0.53 2.67; Sr -3.01 2.37 -1.60; Sr -4.25 -0.69 0.98; O -4.38 1.88 0.46; O -4.08 -2.35 -0.97", "rates": {"25 °C": {"log10_prefactor_per_s": 15.0, "log10_rate_once_there_per_s": -3.3, "log10_rate_at_1_bar_per_s": -23.5, "its_range_over_the_methods": [-28.9, -22.9], "free_energy_of_reaction_eV": 1.56}, "400 °C": {"log10_prefactor_per_s": 13.8, "log10_rate_once_there_per_s": 5.7, "log10_rate_at_1_bar_per_s": -7.8, "its_range_over_the_methods": [-10.2, -7.5], "free_energy_of_reaction_eV": 2.21}, "900 °C": {"log10_prefactor_per_s": 13.4, "log10_rate_once_there_per_s": 8.8, "log10_rate_at_1_bar_per_s": -2.3, "its_range_over_the_methods": [-3.7, -2.1], "free_energy_of_reaction_eV": 3.02}}}}, {"cell": 2, "atoms_M_and_X": [102, 25], "chosen_for": "a low top", "outcome": "The path has one saddle. The barrier counts from another minimum of the molecule's, which lies 0.23 eV under the path's start. That minimum was found close by in another search, which may not be among these runs. M and X stay bonded in the products.", "over_the_free_gas_and_the_bare_film_eV": {"before the top": {"r²SCAN+rVV10": -0.05, "r²SCAN": 0.25, "rev-vdW-DF2": 0.12, "PBE0-D3(BJ)": -0.18}, "top": {"r²SCAN+rVV10": 0.48, "r²SCAN": 0.79, "rev-vdW-DF2": 0.64, "PBE0-D3(BJ)": 0.4}, "products": {"r²SCAN+rVV10": 0.03, "r²SCAN": 0.33, "rev-vdW-DF2": 0.26, "PBE0-D3(BJ)": -0.14}}, "barrier_eV": {"r²SCAN+rVV10": 0.53, "r²SCAN": 0.53, "rev-vdW-DF2": 0.52, "PBE0-D3(BJ)": 0.58}, "r²SCAN+rVV10": {"zero-point_energies_to_add_eV": {"before the top": 0.14, "top": 0.01, "products": 0.09}, "top's_imaginary_wavenumber_with_the_rest_of_the_film_held_per_cm": 884, "bare_film": {"M's_neighbours_Å": "O 1.77, O 1.84, O 1.96, O 1.98, O 1.98", "X's_neighbours_Å": "Ti 1.77, Sr 2.50, Sr 2.52, Sr 2.57", "angles_at_X_from_M_degrees": [91, 100, 147], "distances_Å": {"M–X": 1.77}, "Bader_charges": {"M": 2.22, "X": -1.26}, "gap_at_Γ_eV": {"r²SCAN+rVV10": 3.64, "PBE0-D3(BJ)": 5.65}}, "before the top": {"distances_Å": {"M–X": 1.83, "M–Y": 2.67, "Y–H": 1.05, "X–H": 3.09}, "Bader_charges": {"M": 2.2, "X": -1.3, "Y": -1.43, "H": 0.48}, "Y's_neighbours_Å": "H 1.03, H 1.03, H 1.05, Ti 2.13, Ti 2.67, Sr 2.99", "other_bonds_changed": {"made": {"O–Sr": 1, "Sr–N(Y)": 1, "Ti–N(Y)": 1}, "parted": {"O–Ti": 2, "O–Sr": 1}}, "gap_at_Γ_eV": {"r²SCAN+rVV10": 3.48, "PBE0-D3(BJ)": 5.49}}, "top": {"distances_Å": {"M–X": 1.99, "M–Y": 2.48, "Y–H": 1.27, "X–H": 1.26}, "Bader_charges": {"M": 2.23, "X": -1.35, "Y": -1.41, "H": 0.52}, "other_bonds_changed": {"made": {"O–Sr": 1, "Sr–N(Y)": 1, "Ti–N(Y)": 1}, "parted": {"O–Ti": 2, "O–Sr": 1}}, "gap_at_Γ_eV": {"r²SCAN+rVV10": 3.51, "PBE0-D3(BJ)": 5.53}}, "products": {"distances_Å": {"M–X": 2.19, "M–Y": 2.28, "Y–H": 1.94, "X–H": 0.97}, "Bader_charges": {"M": 2.24, "X": -1.37, "Y": -1.44, "H": 0.59}, "Y's_neighbours_Å": "H 1.02, H 1.03, Ti 2.08, Ti 2.28, Sr 3.07", "other_bonds_changed": {"made": {"O–Sr": 1, "Sr–N(Y)": 1, "Ti–N(Y)": 1}, "parted": {"O–Ti": 2, "O–Sr": 2}}, "gap_at_Γ_eV": {"r²SCAN+rVV10": 3.61, "PBE0-D3(BJ)": 5.62}}, "atoms_about_M_at_the_top_Å": "Ti(M) 0.00 0.00 0.00; O 0.09 0.99 1.47; O -1.03 0.96 -1.23; O 1.82 0.56 -0.52; O -1.76 -0.84 0.40; O(X) 0.81 -1.76 0.47; H(H) 0.58 -1.76 -0.77; N(Y) 0.33 -1.47 -1.97; H 1.30 -1.30 -2.26; Ti -2.69 -0.32 -1.11; Sr 1.91 -0.59 2.48; H 0.03 -2.43 -2.21; Ti 3.34 -0.49 -0.47; Sr -1.28 -3.14 0.88; O -1.84 -3.15 -1.48; Ti -0.69 -0.92 -3.83; O 3.22 -1.79 -1.69; Sr 2.55 -3.64 0.22; O 1.00 -1.50 -4.57; Sr 2.09 -3.45 -3.32", "rates": {"25 °C": {"log10_prefactor_per_s": 14.9, "log10_rate_once_there_per_s": 5.9, "log10_rate_at_1_bar_per_s": -3.5, "its_range_over_the_methods": [-8.7, -2.2], "free_energy_of_reaction_eV": 0.59}, "400 °C": {"log10_prefactor_per_s": 13.9, "log10_rate_once_there_per_s": 9.9, "log10_rate_at_1_bar_per_s": 0.8, "its_range_over_the_methods": [-1.5, 1.3], "free_energy_of_reaction_eV": 1.23}, "900 °C": {"log10_prefactor_per_s": 13.6, "log10_rate_once_there_per_s": 11.4, "log10_rate_at_1_bar_per_s": 2.4, "its_range_over_the_methods": [1.1, 2.7], "free_energy_of_reaction_eV": 2.03}}}}, {"cell": 2, "atoms_M_and_X": [102, 34], "chosen_for": "a low top and low products", "outcome": "The path has one saddle. M and X stay bonded in the products.", "over_the_free_gas_and_the_bare_film_eV": {"before the top": {"r²SCAN+rVV10": -0.05, "r²SCAN": 0.25, "rev-vdW-DF2": 0.12, "PBE0-D3(BJ)": -0.18}, "top": {"r²SCAN+rVV10": 0.12, "r²SCAN": 0.42, "rev-vdW-DF2": 0.31, "PBE0-D3(BJ)": 0.0}, "products": {"r²SCAN+rVV10": -0.09, "r²SCAN": 0.22, "rev-vdW-DF2": 0.16, "PBE0-D3(BJ)": -0.23}}, "barrier_eV": {"r²SCAN+rVV10": 0.17, "r²SCAN": 0.17, "rev-vdW-DF2": 0.18, "PBE0-D3(BJ)": 0.18}, "r²SCAN+rVV10": {"zero-point_energies_to_add_eV": {"before the top": 0.14, "top": 0.0, "products": 0.11}, "top's_imaginary_wavenumber_with_the_rest_of_the_film_held_per_cm": 764, "bare_film": {"M's_neighbours_Å": "O 1.77, O 1.84, O 1.96, O 1.98, O 1.98", "X's_neighbours_Å": "Ti 1.96, Ti 1.98, Ti 2.18, Sr 3.15", "angles_at_X_from_M_degrees": [96, 107, 156], "distances_Å": {"M–X": 1.98}, "Bader_charges": {"M": 2.22, "X": -1.32}, "gap_at_Γ_eV": {"r²SCAN+rVV10": 3.64, "PBE0-D3(BJ)": 5.65}}, "before the top": {"distances_Å": {"M–X": 2.0, "M–Y": 2.67, "Y–H": 1.05, "X–H": 1.64}, "Bader_charges": {"M": 2.2, "X": -1.35, "Y": -1.43, "H": 0.48}, "Y's_neighbours_Å": "H 1.03, H 1.03, H 1.05, Ti 2.13, Ti 2.67, Sr 2.99", "other_bonds_changed": {"made": {"O(X)–Sr": 1, "Sr–N(Y)": 1, "Ti–N(Y)": 1}, "parted": {"O(X)–Ti": 1, "O–Ti": 1, "O–Sr": 1}}, "gap_at_Γ_eV": {"r²SCAN+rVV10": 3.48, "PBE0-D3(BJ)": 5.49}}, "top": {"distances_Å": {"M–X": 2.09, "M–Y": 2.49, "Y–H": 1.28, "X–H": 1.21}, "Bader_charges": {"M": 2.21, "X": -1.37, "Y": -1.46, "H": 0.54}, "other_bonds_changed": {"made": {"O(X)–Sr": 1, "Ti–N(Y)": 1}, "parted": {"O(X)–Ti": 1, "O–Ti": 1, "O–Sr": 1}}, "gap_at_Γ_eV": {"r²SCAN+rVV10": 3.52, "PBE0-D3(BJ)": 5.53}}, "products": {"distances_Å": {"M–X": 2.15, "M–Y": 2.28, "Y–H": 2.25, "X–H": 0.98}, "Bader_charges": {"M": 2.25, "X": -1.38, "Y": -1.41, "H": 0.61}, "Y's_neighbours_Å": "H 1.02, H 1.03, Ti 2.05, Ti 2.28, Sr 2.96", "other_bonds_changed": {"made": {"O(X)–Sr": 1, "Sr–N(Y)": 1, "Ti–N(Y)": 1}, "parted": {"O(X)–Ti": 1}}, "gap_at_Γ_eV": {"r²SCAN+rVV10": 3.53, "PBE0-D3(BJ)": 5.55}}, "atoms_about_M_at_the_top_Å": "Ti(M) 0.00 0.00 0.00; O 0.04 1.13 1.37; O 0.72 -1.56 0.56; O -1.84 -0.66 0.22; O 1.79 0.69 -0.57; H(H) -0.42 0.15 -2.01; O(X) -1.01 1.07 -1.49; N(Y) 0.14 -0.97 -2.29; H -0.32 -1.79 -1.89; H 1.16 -0.97 -2.18; Ti -2.78 -0.21 -1.33; Sr -2.01 2.56 0.27; O -1.89 -2.91 -1.63; O -3.78 1.17 -0.91; O -2.48 -0.64 -3.20; Sr 0.10 2.73 -3.10; Ti -0.76 -0.80 -4.18; O -0.65 0.87 -4.64; O 0.94 -1.35 -4.85", "rates": {"25 °C": {"log10_prefactor_per_s": 15.1, "log10_rate_once_there_per_s": 12.2, "log10_rate_at_1_bar_per_s": 2.8, "its_range_over_the_methods": [-2.4, 4.8], "free_energy_of_reaction_eV": 0.48}, "400 °C": {"log10_prefactor_per_s": 14.0, "log10_rate_once_there_per_s": 12.8, "log10_rate_at_1_bar_per_s": 3.6, "its_range_over_the_methods": [1.3, 4.4], "free_energy_of_reaction_eV": 1.12}, "900 °C": {"log10_prefactor_per_s": 13.8, "log10_rate_once_there_per_s": 13.1, "log10_rate_at_1_bar_per_s": 4.0, "its_range_over_the_methods": [2.7, 4.5], "free_energy_of_reaction_eV": 1.92}}}}, {"cell": 3, "atoms_M_and_X": [95, 45], "chosen_for": "being typical", "outcome": "The path has one saddle. The barrier counts from another minimum of the molecule's, which lies 0.06 eV under the path's start. The molecule rests on another atom than M, and the barrier includes its move from there, where it may split more easily. M and X stay bonded in the products.", "over_the_free_gas_and_the_bare_film_eV": {"before the top": {"r²SCAN+rVV10": 0.88, "r²SCAN": 1.19, "rev-vdW-DF2": 1.12, "PBE0-D3(BJ)": 0.81}, "top": {"r²SCAN+rVV10": 2.03, "r²SCAN": 2.34, "rev-vdW-DF2": 2.26, "PBE0-D3(BJ)": 1.94}, "products": {"r²SCAN+rVV10": 1.16, "r²SCAN": 1.46, "rev-vdW-DF2": 1.43, "PBE0-D3(BJ)": 0.96}}, "barrier_eV": {"r²SCAN+rVV10": 1.14, "r²SCAN": 1.15, "rev-vdW-DF2": 1.13, "PBE0-D3(BJ)": 1.13}, "r²SCAN+rVV10": {"zero-point_energies_to_add_eV": {"before the top": 0.13, "top": -0.01, "products": 0.06}, "top's_imaginary_wavenumber_with_the_rest_of_the_film_held_per_cm": 536, "bare_film": {"M's_neighbours_Å": "O 1.80, O 1.81, O 1.88, O 1.92, O 2.13", "X's_neighbours_Å": "Ti 1.92, Ti 2.23, Ti 2.25, Sr 2.52, Sr 2.85", "angles_at_X_from_M_degrees": [84, 92, 102, 114], "distances_Å": {"M–X": 1.92}, "Bader_charges": {"M": 2.2, "X": -1.32}, "gap_at_Γ_eV": {"r²SCAN+rVV10": 3.28, "PBE0-D3(BJ)": 5.25}}, "before the top": {"distances_Å": {"M–X": 1.83, "M–Y": 2.82, "Y–H": 1.04, "X–H": 2.56}, "Bader_charges": {"M": 2.2, "X": -1.23, "Y": -1.46, "H": 0.42}, "other_bonds_changed": {"made": {"O–Sr": 4, "O–Ti": 1, "O(X)–Sr": 2, "Sr–N(Y)": 3}, "parted": {"O–Sr": 4, "O(X)–Sr": 2, "O(X)–Ti": 1}}, "gap_at_Γ_eV": {"r²SCAN+rVV10": 3.33, "PBE0-D3(BJ)": 5.3}}, "top": {"distances_Å": {"M–X": 2.11, "M–Y": 2.38, "Y–H": 1.36, "X–H": 1.13}, "Bader_charges": {"M": 2.23, "X": -1.27, "Y": -1.45, "H": 0.55}, "other_bonds_changed": {"made": {"O–Ti": 1, "O–Sr": 2, "O(X)–Sr": 1, "Sr–N(Y)": 3}, "parted": {"O–Sr": 3, "O(X)–Sr": 1, "O(X)–Ti": 1}}, "gap_at_Γ_eV": {"r²SCAN+rVV10": 3.45, "PBE0-D3(BJ)": 5.47}}, "products": {"distances_Å": {"M–X": 2.04, "M–Y": 2.11, "Y–H": 2.96, "X–H": 1.05}, "Bader_charges": {"M": 2.27, "X": -1.34, "Y": -1.48, "H": 0.65}, "Y's_neighbours_Å": "H 1.02, H 1.03, Ti 2.11, Sr 2.61, Sr 2.67, Sr 2.71", "other_bonds_changed": {"made": {"O–Sr": 2, "O(X)–Sr": 1, "Sr–N(Y)": 3}, "parted": {"O–Sr": 3, "O(X)–Sr": 1, "O(X)–Ti": 1}}, "gap_at_Γ_eV": {"r²SCAN+rVV10": 3.46, "PBE0-D3(BJ)": 5.47}}, "atoms_about_M_at_the_top_Å": "Ti(M) 0.00 0.00 0.00; O -0.02 0.08 -1.77; O 0.43 -1.72 0.45; O 1.74 0.53 0.52; H(H) -0.78 1.50 1.03; O -1.93 -0.50 0.08; O(X) -0.49 0.82 1.88; N(Y) -0.75 2.25 -0.11; H -1.63 2.16 -0.63; Ti 1.17 0.64 2.75; H -1.07 2.97 0.56; Sr 0.31 2.16 -2.80; Sr 1.55 3.21 0.53; O -3.16 0.68 2.16; O 0.30 1.04 4.25; Sr -1.80 2.64 3.24; O -3.06 2.98 -1.62; O -2.89 3.67 1.02; Sr -1.36 4.82 -1.02", "rates": {"25 °C": {"log10_prefactor_per_s": 15.2, "log10_rate_once_there_per_s": -4.1, "log10_rate_at_1_bar_per_s": -29.3, "its_range_over_the_methods": [-34.6, -27.8], "free_energy_of_reaction_eV": 1.68}, "400 °C": {"log10_prefactor_per_s": 14.2, "log10_rate_once_there_per_s": 5.6, "log10_rate_at_1_bar_per_s": -10.5, "its_range_over_the_methods": [-12.9, -9.9], "free_energy_of_reaction_eV": 2.33}, "900 °C": {"log10_prefactor_per_s": 14.0, "log10_rate_once_there_per_s": 9.1, "log10_rate_at_1_bar_per_s": -3.9, "its_range_over_the_methods": [-5.3, -3.6], "free_energy_of_reaction_eV": 3.16}}}}, {"cell": 3, "atoms_M_and_X": [102, 22], "chosen_for": "being typical", "outcome": "The path has one saddle. The barrier counts from another minimum of the molecule's, which lies 0.03 eV under the path's start. The molecule rests on another atom than M, and the barrier includes its move from there, where it may split more easily. M and X stay bonded in the products.", "over_the_free_gas_and_the_bare_film_eV": {"before the top": {"r²SCAN+rVV10": 0.25, "r²SCAN": 0.54, "rev-vdW-DF2": 0.46, "PBE0-D3(BJ)": 0.14}, "top": {"r²SCAN+rVV10": 1.81, "r²SCAN": 2.11, "rev-vdW-DF2": 2.0, "PBE0-D3(BJ)": 1.72}, "products": {"r²SCAN+rVV10": 1.43, "r²SCAN": 1.73, "rev-vdW-DF2": 1.67, "PBE0-D3(BJ)": 1.37}}, "barrier_eV": {"r²SCAN+rVV10": 1.56, "r²SCAN": 1.57, "rev-vdW-DF2": 1.54, "PBE0-D3(BJ)": 1.58}, "r²SCAN+rVV10": {"zero-point_energies_to_add_eV": {"before the top": 0.14, "top": 0.0, "products": 0.1}, "top's_imaginary_wavenumber_with_the_rest_of_the_film_held_per_cm": 381, "bare_film": {"M's_neighbours_Å": "O 1.78, O 1.80, O 1.82, O 1.91", "X's_neighbours_Å": "Ti 1.78, Sr 2.42, Sr 2.45, Sr 2.67", "angles_at_X_from_M_degrees": [99, 108, 133], "distances_Å": {"M–X": 1.78}, "Bader_charges": {"M": 2.15, "X": -1.27}, "gap_at_Γ_eV": {"r²SCAN+rVV10": 3.28, "PBE0-D3(BJ)": 5.25}}, "before the top": {"distances_Å": {"M–X": 1.78, "M–Y": 3.85, "Y–H": 1.02, "X–H": 3.65}, "Bader_charges": {"M": 2.15, "X": -1.27, "Y": -1.45, "H": 0.48}, "Y's_neighbours_Å": "H 1.02, H 1.03, H 1.04, Sr 2.53, Sr 2.74, Sr 2.80", "other_bonds_changed": {"made": {"Sr–N(Y)": 3}}, "gap_at_Γ_eV": {"r²SCAN+rVV10": 3.27, "PBE0-D3(BJ)": 5.24}}, "top": {"distances_Å": {"M–X": 1.96, "M–Y": 2.33, "Y–H": 1.45, "X–H": 1.09}, "Bader_charges": {"M": 2.18, "X": -1.34, "Y": -1.47, "H": 0.54}, "other_bonds_changed": {"made": {"O–Sr": 1, "Sr–N(Y)": 1}, "parted": {"O–Sr": 2}}, "gap_at_Γ_eV": {"r²SCAN+rVV10": 3.02, "PBE0-D3(BJ)": 4.93}}, "products": {"distances_Å": {"M–X": 2.03, "M–Y": 2.16, "Y–H": 2.46, "X–H": 1.01}, "Bader_charges": {"M": 2.17, "X": -1.37, "Y": -1.46, "H": 0.61}, "Y's_neighbours_Å": "H 1.03, H 1.04, Ti 2.16, Sr 2.62, Sr 2.77", "other_bonds_changed": {"made": {"O–Sr": 2, "Sr–N(Y)": 2}, "parted": {"O–Sr": 2}}, "gap_at_Γ_eV": {"r²SCAN+rVV10": 3.04, "PBE0-D3(BJ)": 5.01}}, "atoms_about_M_at_the_top_Å": "Ti(M) 0.00 0.00 0.00; O 0.94 -0.51 -1.40; O 0.17 -1.58 0.88; O 0.59 1.21 1.35; H(H) -1.66 0.81 -0.65; O(X) -1.95 0.15 0.17; N(Y) -0.81 1.49 -1.60; H -1.28 1.01 -2.37; H -1.47 2.26 -1.37; Sr -2.09 1.75 2.05; Sr -2.80 -1.99 -0.56; O -2.44 -0.63 -2.78; Sr 0.46 3.72 -1.75; O -2.55 3.21 -0.58; Sr -3.99 1.11 -1.57", "rates": {"25 °C": {"log10_prefactor_per_s": 15.2, "log10_rate_once_there_per_s": -11.3, "log10_rate_at_1_bar_per_s": -25.7, "its_range_over_the_methods": [-30.7, -24.1], "free_energy_of_reaction_eV": 1.99}, "400 °C": {"log10_prefactor_per_s": 14.1, "log10_rate_once_there_per_s": 2.4, "log10_rate_at_1_bar_per_s": -8.9, "its_range_over_the_methods": [-11.1, -8.2], "free_energy_of_reaction_eV": 2.64}, "900 °C": {"log10_prefactor_per_s": 13.8, "log10_rate_once_there_per_s": 7.1, "log10_rate_at_1_bar_per_s": -3.0, "its_range_over_the_methods": [-4.2, -2.6], "free_energy_of_reaction_eV": 3.47}}}}], "run_times": ["r²SCAN+rVV10 relaxation of the film alone, in VASP, 3 runs (105 atoms): 381 to 503 s each on 16 vCPUs (AMD EPYC, Intel Xeon).", "a search for the reaction's paths with the learned potential PET-MAD and D3(BJ), 3 runs (109 atoms): 3,455 to 5,235 s each on 8 vCPUs (AMD EPYC, Intel Xeon).", "r²SCAN+rVV10 search for the saddle and its two sides, in VASP, with the learned potential PET-MAD choosing the steps, 5 runs (109 atoms): 2,588 to 7,211 s each on 16 vCPUs (AMD EPYC, Intel Xeon).", "r²SCAN+rVV10 relaxation of the products, in VASP, with the learned potential PET-MAD choosing the steps, 5 runs (109 atoms): 369 to 543 s each on 16 vCPUs (AMD EPYC).", "single points in r²SCAN+rVV10, then rev-vdW-DF2, then r²SCAN, then PBE0-D3(BJ), in VASP, 17 runs (4 to 109 atoms): 165 to 8,943 s each on 16 vCPUs (AMD EPYC, Intel Xeon).", "r²SCAN+rVV10 vibrations of the reacting atoms, by finite differences, in VASP, 20 runs (105 to 109 atoms): 1,296 to 5,187 s each on 16 vCPUs (AMD EPYC, Intel Xeon).", "r²SCAN+rVV10 single points with no spin, opposed spins and as a triplet, in VASP, 10 runs (109 atoms): 1,278 to 3,894 s each on 16 vCPUs (AMD EPYC, Intel Xeon).", "r²SCAN+rVV10 relaxation of the film once the gas is taken out, in VASP, with the learned potential PET-MAD choosing the steps, 5 runs (105 atoms): 978 to 3,055 s each on 16 vCPUs (AMD EPYC, Intel Xeon).", "r²SCAN+rVV10 relaxation and vibrations of the free gas, in VASP (4 atoms): 650 s on 16 vCPUs (Intel Xeon)."]}